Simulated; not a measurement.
{"formula": "Na3AlF6", "space_group": "Immm", "property": "band gap", "method": {"name": "HSE06, without phonons or spin–orbit coupling, but for the values that name the coupling", "program": "dft"}, "notes": ["The remaining notes are on the crystal's structure and ground state.", "A real form can lie above another if it is made at high pressure or temperature. DFT can also misrank two forms, as r²SCAN puts rutile above anatase, and hcp Co above bcc."], "values": {"band_gap_eV": 8.32, "gap_type": "direct", "valence_top_at": "Γ", "conduction_bottom_at": "Γ", "least_direct_gap_eV": 8.32, "band_gap_with_spin_orbit_eV": 8.31}, "structure": {"cell": {"a": 5.445, "b": 5.711, "c": 7.905}, "sites": [["Na", "2a", 0, 0, 0], ["Na", "4j", 0.5, 0, 0.281], ["Al", "2c", 0.5, 0.5, 0], ["F", "4i", 0, 0, 0.2726], ["F", "8n", 0.2633, 0.281, 0]], "relaxed_in": "r²SCAN", "starting_structure": "a calculated one from the Materials Project"}, "ground_state": {"method": "r²SCAN", "program": "dft", "energy_above_hull_meV_per_atom": 68, "band_gap_eV": 7.03, "magnetic_order": "none"}, "notes_on_the_results": {"notes": ["The gap with spin–orbit coupling is HSE06's, less the 0.01 eV that the coupling takes from the gap in r²SCAN on this structure.", "The remaining notes are on the crystal's structure and ground state.", "The crystal lies 68 meV per atom above another structure of this formula, a measured one (COD 9012281) in space group P2_1/c."], "on_the_method": {"known_error": "In our tests on 19 halides to which it gave over 6 eV, HSE06 was 2 eV narrower than the measured gap on average."}}, "run_times": {"this_property": ["HSE06 single point with band energies (10 atoms, 48 k-points, bands at 5 k-points): 9 s on 16 vCPUs (AMD EPYC).", "r²SCAN+SOC single point with band energies (10 atoms, 72 k-points, with a search for the band edges over many further k-points): 7 s on 16 vCPUs (AMD EPYC).", "Together these used 4.3 vCPU-minutes.", "Of these, the runs added for a study of the band edges with spin–orbit coupling (methods run: r²SCAN+SOC) used 1.9 vCPU-minutes.", "A calculation may also rest on runs that weren't added for it."]}}